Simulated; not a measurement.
{"formula": "Na3Dy2AcTe6", "space_group": "C2/m", "property": "relaxed structure and formation energy", "method": {"name": "r²SCAN+rVV10", "program": "our DFT code", "known_error": "On compounds with a large volume per atom in our tests, it missed measured formation enthalpies by 0.06 eV per atom and volumes by 1.7% on average."}, "notes": ["A learned potential took the relaxation's first steps, and DFT finished it. No distortion of lower symmetry was looked for, except any that an order of spins or orbitals brings, so the crystal may be unstable against one.", "The values with spin–orbit coupling rest on a further run, with no atom moved. All the others leave it out. In our tests on six compounds, our DFT code and VASP differed by 0.01 eV per atom on average in the coupling's effect on the formation energy.", "The hull is built from a list of measured and predicted phases of these elements, in the same method. Most of those were relaxed by a learned potential and then loosely by DFT, which in a few left the potential's cell as it was.", "A label such as Na1 counts that element's sites, in the structure's order.", "The formation energy is relative to bcc Na, hcp Dy (taken without spin, though weak 5d moments would lower that metal by about 20 meV per atom in r²SCAN with 4f frozen), fcc Ac and trigonal Te.", "Our list of phases has no other structure of this formula, so none was compared.", "Dy is calculated as trivalent, with its 4f electrons held in the core, so their moment and levels are left out. Its PAW file is pslibrary's, regenerated with an added f projector that was set by agreement with VASP.", "Holding 4f in the core leaves false steps in formation energy from one lanthanide to the next. The energy above the hull mostly cancels these steps. A frozen 4f shell overstates the lanthanides' contraction. In our r²SCAN tests against measured cells, insulators' volumes were typically 2% too large with Pr or Nd and 1 to 2% too small with Dy to Tm, against 0.5% too large with Y, La or Lu.", "Actinium has no stable isotope, so this crystal is radioactive.", "The gap in r²SCAN+rVV10 is typically 20 to 30% too narrow, by our tests.", "With spin–orbit coupling a gap in r²SCAN+rVV10 is usually too narrow, so it needn't be nearer the real one than the gap without.", "Its values with spin–orbit coupling are our DFT code's without it, plus the changes that VASP finds in r²SCAN, since our DFT code can't add it with our PAW files that hold 4f electrons in the core."], "values": {"formation_energy_eV_per_atom": -1.584, "energy_above_hull_meV_per_atom": 12, "band_gap_eV": 1.67, "gap_is_direct": false, "least_direct_gap_eV": 2.11, "density_g_per_cm3": 5.86, "volume_Å3_per_atom": 32.74, "magnetic_order_without_4f_moments": "none", "formation_energy_with_spin_orbit_eV_per_atom": -1.567, "band_gap_with_spin_orbit_eV": 1.38, "least_direct_gap_with_spin_orbit_eV": 1.97, "dimensions_of_bonding": 3, "is_polar": false, "nearest_neighbours_Å": {"Dy–Te": 3.09, "Na–Te": 3.13, "Ac–Te": 3.28}, "neighbours": {"Na1": "6 Te (2 at 3.13 and 4 at 3.30 Å) [NaTe₆ octahedron, angles 86 to 94°]", "Na2": "6 Te (2 at 3.17, 2 at 3.25 and 2 at 3.31 Å) [NaTe₆ octahedron, angles 85 to 96°]", "Dy": "6 Te (2 at 3.09, 2 at 3.10 and 2 at 3.11 Å) [DyTe₆ octahedron, angles 86 to 94°]", "Ac": "6 Te at 3.28 Å [AcTe₆ octahedron, angles 87 to 93°]", "Te1": "2 Dy at 3.11 Å, 3 Na (1 at 3.13 and 2 at 3.25 Å) and 1 Ac at 3.28 Å", "Te2": "2 Dy at 3.09 and 3.10 Å, 3 Na (1 at 3.17, 1 at 3.30 and 1 at 3.31 Å) and 1 Ac at 3.28 Å"}, "lowest_mixture_of_other_formulas": [{"formula": "NaDyTe2", "space_group": "R-3m", "share_of_atoms": 0.667, "formation_energy_eV_per_atom": -1.569, "structure_is_by_analogy": true}, {"formula": "NaAcTe2", "space_group": "R-3m", "share_of_atoms": 0.333, "formation_energy_eV_per_atom": -1.651, "structure_is_by_analogy": true}], "energy_above_that_mixture_meV_per_atom": 12}, "structure": {"cell": {"a": 7.812, "b": 13.54, "c": 7.878, "beta": 109.45}, "sites": [["Na", "2a", 0, 0, 0], ["Na", "4g", 0, 0.3387, 0], ["Dy", "4h", 0, 0.1676, 0.5], ["Ac", "2d", 0, 0.5, 0.5], ["Te", "4i", 0.2278, 0, 0.7404], ["Te", "8j", 0.243, 0.1762, 0.2594]], "relaxed_in": "r²SCAN+rVV10", "before_relaxation": {"source": "a calculated one from the Alexandria database", "space_group": "C2/m", "cell": {"a": 7.872, "b": 13.647, "c": 8.021, "beta": 109.28}, "sites": [["Na", "2a", 0, 0, 0], ["Na", "4g", 0, 0.3382, 0], ["Dy", "4h", 0, 0.1676, 0.5], ["Ac", "2d", 0, 0.5, 0.5], ["Te", "4i", 0.2272, 0, 0.737], ["Te", "8j", 0.2444, 0.1759, 0.2632]]}}, "notes_on_the_results": {"notes": ["Through its 6 Te, each Na shares edges with 6 Na, 4 Dy and 2 Ac, and corners with 4 Dy and 2 Ac. Through its 6 Te, Dy shares edges with 6 Na, 3 Dy and 3 Ac, and corners with 6 Na. Through its 6 Te, Ac shares edges with 6 Na and 6 Dy, and corners with 6 Na.", "No moments survive from a start with parallel spins.", "The band gap is indirect, from Γ to the zone-boundary point k = (0, 1, 0). The least direct gap lies at a point near k = (0, 0.79, 0). Here k is in the reciprocal axes of the conventional cell.", "In VASP's r²SCAN, the gap with spin–orbit coupling is 1.42 eV, against 1.71 eV without it. Its band edges weren't searched for again with spin–orbit coupling, so its gap with that may be too wide."]}, "run_times": {"relaxation_and_ground_state": ["The learned potential PET-OMat, first guess at the structure, which DFT may not use (12 atoms): 6 s on 4 vCPUs (Intel Xeon).", "Our DFT code, r²SCAN+rVV10 single point (12 atoms, 3×3×3 k-mesh, spin-polarised): 2.3 min on 4 vCPUs (Intel Xeon).", "Our DFT code, r²SCAN+rVV10 single point (12 atoms, 108 k-points): 21 s on 16 vCPUs (Intel Xeon).", "Our DFT code, r²SCAN+rVV10 relaxation (12 atoms, 3×3×3 k-mesh, 6 steps): 94 s on 16 vCPUs (Intel Xeon).", "Our DFT code, r²SCAN+rVV10 single point with band energies, 3 runs (12 atoms, 3×3×3 k-mesh): from 12 s (bands at 52 k-points) to 28 s (bands at 81 k-points) on 16 vCPUs, summing to 64 s.", "Our DFT code, r²SCAN+rVV10 single point with band energies (12 atoms, 3×3×3 k-mesh, bands at 8 k-points): 40 s on 4 vCPUs (Intel Xeon)."]}}